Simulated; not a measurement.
{"formula": "Ti10CoSb5", "space_group": "I422", "property": "a calculation that gave no result", "of": {"calculation": "a core-hole calculation", "settings": {"element": "Sb"}}, "method": {"name": "a core-hole calculation in r²SCAN, for the crystal as relaxed in r²SCAN", "program": "VASP 6.6.1"}, "notes": ["The remaining notes are on the crystal's structure and ground state.", "r²SCAN puts the magnetic metals Cr, Fe and Co too low in energy beside many of their compounds, so one that has been made can seem unstable, most of all where that element is among its competing phases.", "r²SCAN can give a metal moments that are too large, or that the real one lacks, and can choose the wrong order."], "caution": "The crystal's structure or ground state is in some doubt; see the notes after the results.", "structure": {"cell": {"a": 10.45, "c": 5.228}, "sites": [["Ti", "4c", 0, 0.5, 0], ["Ti", "16k", 0.0748, 0.2177, 0.2384], ["Co", "2a", 0, 0, 0], ["Sb", "2b", 0, 0, 0.5], ["Sb", "8j", 0.1636, 0.6636, 0.25]], "relaxed_in": "r²SCAN", "starting_structure": "a calculated one, made by putting other elements into a structure from the Materials Project or the Crystallography Open Database and relaxing it with the learned potential PET-OMat"}, "ground_state": {"method": "r²SCAN", "program": "our DFT code", "energy_above_hull_meV_per_atom": 5, "magnetic_order": "antiferromagnetic", "kind_of_order_is_decided_in_this_method": false}, "notes_on_the_results": {"notes": ["It was stopped before it finished.", "The remaining notes are on the crystal's structure and ground state.", "The magnetic order is undecided, since the lowest states are too close to rank with confidence.", "A non-collinear magnetic order, of which none was calculated, is likely to be lower.", "In its magnetic order, a distortion shifts atoms by up to 0.01 Å, which is averaged out in the structure that is given."]}, "run_times": {"this_calculation": ["VASP, r²SCAN ground state with its core levels, unfinished (32 atoms, 175 k-points, spin-polarised): 20 h on 16 vCPUs (Intel Xeon)."]}}